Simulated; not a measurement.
{"formula": "C6H4Cu2N2S2", "space_group": "Ama2", "property": "piezoelectric response", "method": {"name": "r²SCAN+rVV10, from the Berry phases and stresses of strained cells, the Born charges and the vibrations at Γ, at 0 K, with the response to a field in r²SCAN", "program": "dft", "known_error": "In our tests of r²SCAN on three crystals like wurtzite, d₃₃ was 2 to 20% from the measured one, and a soft crystal's coefficients, or those whose electrons' and atoms' parts largely cancel, can be much further off."}, "notes": ["The coefficients are the independent ones of one domain, in Voigt's notation, with x along a and y in the plane of a and b. e is for a held strain, and d for a free crystal. Both change sign in the inverted crystal.", "The remaining notes are on the crystal's structure and ground state.", "r²SCAN+rVV10 puts Cu's and Ag's filled d levels too high, so such a compound's gap is typically 0.6 to 1.1 eV too narrow, and can close."], "caution": "Some of these results are doubtful; see the notes after them.", "structure": {"cell": {"a": 7.119, "b": 8.472, "c": 12.84}, "sites": [["Cu", "4a", 0, 0, 0], ["Cu", "4b", 0.25, 0.1374, 0.4354], ["C", "4a", 0, 0, 0.237], ["C", "4b", 0.25, 0.1219, 0.7639], ["C", "4b", 0.25, 0.1662, 0.6605], ["C", "4b", 0.25, 0.353, 0.207], ["C", "4b", 0.25, 0.4077, 0.1056], ["C", "4b", 0.25, 0.4616, 0.2884], ["N", "4a", 0, 0, 0.1456], ["N", "4b", 0.25, 0.0621, 0.5814], ["H", "4b", 0.25, 0.2115, 0.8241], ["H", "4b", 0.25, 0.2274, 0.222], ["H", "4b", 0.25, 0.2896, 0.6391], ["H", "4b", 0.25, 0.3257, 0.0405], ["S", "4a", 0, 0, 0.3645], ["S", "4b", 0.25, 0.4006, 0.4202]], "relaxed_in": "r²SCAN+rVV10", "starting_structure": "a measured one from the Crystallography Open Database"}, "values": {"largest_longitudinal_e_C_per_m2": null, "largest_longitudinal_d_pC_per_N": null, "largest_shear_d_pC_per_N": null, "size_of_hydrostatic_d_pC_per_N": null, "largest_longitudinal_g_mV_m_per_N": null, "largest_thickness_coupling_k2_percent": null, "largest_shear_thickness_coupling_k2_percent": null, "largest_clamped_film_e31f_C_per_m2": null, "largest_harvesting_figure_GPa": null, "e_C_per_m2": null, "d_pC_per_N": null}, "ground_state": {"method": "r²SCAN+rVV10", "program": "dft", "energy_above_hull_meV_per_atom": 237, "magnetic_order": "none"}, "notes_on_the_results": {"notes": ["No reliable coefficients were found. With the atoms free, the lowest eigenvalue of the elastic constants, which counts a shear's constant twice, is −9.2 GPa. That rests on the vibration at 63 cm⁻¹, a small error in which would change it greatly, so the calculation can't tell whether the crystal is mechanically stable. The lowest eigenvalue belongs to the strain ε₆, with x along a and y in the plane of a and b. What the strained cells gave in r²SCAN+rVV10 follows. Those numbers are for a cell that is held in this shape, and don't count as results. Elastic constants, with the atoms free and no field: C₁₁ = 49.1, C₁₂ = 28.8, C₁₃ = 28.9, C₂₂ = 44.5, C₂₃ = 39.4, C₃₃ = 196, C₄₄ = 14.8, C₅₅ = 3.6 and C₆₆ = −4.6 GPa. Piezoelectric stress coefficients, with x along a and y in the plane of a and b: e₁₅ = 0.00, e₂₄ = −0.02, e₃₁ = −0.12, e₃₂ = −0.01 and e₃₃ = 0.02 C/m².", "The lowest vibration at Γ, at 22 cm⁻¹, is too near zero to tell whether the crystal would distort."]}, "run_times": {"this_property": ["r²SCAN+rVV10 finite-difference Γ-point phonons with their ground state (32 atoms, 48 k-points): 14 min on 16 vCPUs (Intel Xeon).", "r²SCAN DFPT permittivity and Born charges with their ground state (32 atoms, 48 k-points, further k-points of its own for the field's response): 56 s on 16 vCPUs (Intel Xeon).", "r²SCAN+rVV10 single point with Berry-phase polarisation, 7 runs (32 atoms, 5×5×5 k-mesh): 23 to 32 s each on 16 vCPUs (Intel Xeon), summing to 3.1 min.", "Together these used 4.9 vCPU-hours."]}}